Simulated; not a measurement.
{"formula": "La2MgPt3Ga4", "space_group": "P-4m2", "property": "optical response and colour of a metal", "method": {"name": "r²SCAN", "program": "dft", "known_error": "In our tests on 21 metals, its reflectance near 633 nm missed the measured one by 4 percentage points in the median, but by 19 to 28 in copper, TiN and AuAl₂, and in an earlier test by 38 in VN."}, "notes": ["The spectrum is that of independent particles, without local fields or spin–orbit coupling. The free electrons' damping isn't calculated, but taken as 0.1 eV. The transitions between bands are smeared by 0.1 eV, and their lifetimes, which would smooth peaks and dips, are left out.", "A reflectance is a flat surface's at normal incidence, and the colour is that of its mirror reflection in daylight. They and ε are means over polarisations. The film is free-standing and has that mean ε, and the sunlight is AM1.5G. The sphere is far smaller than the wavelength, and a value for a range is a mean over photon energy. The dip is the lowest clear local minimum from 390 to 750 nm, and its place is only rough.", "r²SCAN misplaces the f levels of La, so the transitions from or to them are unreliable.", "The lowest plasmon is taken as the first energy at which ε₁ rises through zero with an ε₂ under 2, or under 5 if that zero is sharp. The strongest peak of energy loss can lie far higher. Over 8 eV ε₁ often grazes zero, so the plasmon can be many eV wide, and another zero could have counted. Its energy hasn't been tested against measurement."], "values": {"unscreened_plasma_energy_of_free_electrons_eV": 4.22, "least_unscreened_plasma_energy_over_polarisations_eV": 2.46, "polarisation_of_plasmon_and_onset": "across c", "lowest_plasmon_eV": 13.8, "interband_onset_eV": null, "reflectance_percent": {"450 nm": 50, "550 nm": 50, "633 nm": 56, "650 nm": 58}, "permittivity_at_633_nm": {"ε1": -5.2, "ε2": 13}, "dip_in_reflectance": {"wavelength_nm": 390, "reflectance_percent": 37}, "interband_ε2": {"0.5 eV": 93, "0.75 eV": 49, "1 eV": 30, "1.25 eV": 23, "1.5 eV": 22, "2 eV": 13, "3 eV": 7.7, "5 eV": 8.0}, "plasmonic_quality_−ε1/ε2_at_633_nm": 0.4, "colour_CIELAB": {"L*": 77, "a*": 3, "b*": 2, "C*": 3}, "sunlight_absorbed_by_an_opaque_piece_percent": 39, "daylight_through_a_10_nm_film_percent": 33, "width_of_hyperbolic_range_eV": 0.0, "absorption_of_a_small_sphere_in_water_um2_per_um3": {"400 to 700 nm": 23, "700 to 1350 nm": 5.8}, "mean_interband_ε2_from_800_to_2500_nm": 38}, "structure": {"cell": {"a": 4.301, "c": 10.858}, "sites": [["La", "2g", 0, 0.5, 0.2624], ["Mg", "1a", 0, 0, 0], ["Pt", "1b", 0.5, 0.5, 0], ["Pt", "2g", 0, 0.5, 0.6272], ["Ga", "1c", 0.5, 0.5, 0.5], ["Ga", "1d", 0, 0, 0.5], ["Ga", "2g", 0, 0.5, 0.8573]], "relaxed_in": "r²SCAN", "starting_structure": "a calculated one from the Alexandria database"}, "ground_state": {"method": "r²SCAN", "program": "dft", "energy_above_hull_meV_per_atom": 40, "magnetic_order": "none"}, "notes_on_the_results": {"notes": ["The free electrons' plasma energy is 4.22 eV (4.9 across c and 2.5 along c). The plasmon is given for light polarised across c, where the crystal conducts best. That polarisation's ε₁ first rises through zero at 3.13 eV, but with an ε₂ of 7.6 that is too damped to count as a plasmon. The lowest zero that is sharp, or has little loss, is the plasmon at 13.80 eV.", "Up to 8 eV, the mean ε₂ of the transitions between bands has a local peak of 9.8 at 3.4 eV. For light polarised across c, the ε₂ of the transitions between bands is already over 1 at 0.3 eV, the lowest energy that is looked at, so no onset is given. A clear window, in which it stays under 1 just above the plasmon, is looked for only where the plasmon lies under 5 eV.", "At 633 nm, depending on the polarisation, it reflects 53% across c and 62% along c, a contrast of 8 points by the unrounded values.", "Between 0.5 and 5 eV, a small sphere of it in water absorbs with its most prominent peak at 2.99 eV, where its cross-section for each volume is 38 μm² per μm³ and ε is −1.7 + 7.7i for the polarisation that absorbs most. By 5 eV that cross-section has risen further, to 59. The sphere's plasmon needs ε₁ near −3.5 and a small ε₂.", "From 4.38 eV to 4.83 eV, ε₁ is negative for one polarisation and positive for another, and that is the widest of several such stretches. But to count as hyperbolic it has to be larger in size than ε₂ in both, and no such range is 0.05 eV wide. Within that stretch it comes nearest at 4.64 eV, where ε is 0.82 + 8.3i across c and −0.72 + 8.9i along c."]}, "run_times": {"this_property": ["r²SCAN single point with independent-particle optics (10 atoms, 294 k-points, 147-point k-mesh for the optics, 170 bands, k·p interpolation between the k-points): 96 s on 4 vCPUs (AMD EPYC)."]}}